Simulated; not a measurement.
{"material": "amorphous Sb₁₅Se₈₅", "family": "infrared chalcogenide glasses", "design": {"base": "Se", "second": "Sb", "second_percent": 15, "third": null, "third_percent": 0, "fourth": null, "fourth_percent": 0}, "nominal_atomic_percent": {"Sb": 15.0, "Se": 85.0}, "method": "One cell of this glass. A learned potential (a NEP) made a melt of about 100 atoms at 1400 K. The DFT code then cooled it on r²SCAN+rVV10's own forces, from 1200 to 300 K at 14 K/ps under 0.3 GPa, at Γ, with large-core PAW datasets, a cutoff of 300 eV, a smearing of 0.15 eV, steps of 10 fs and a loose convergence of the electrons. It then relaxed the atoms and the volume at 0 K, with its usual datasets. One cell's values scatter about the glass's. The load was chosen to bring six trial glasses near their measured densities when a learned potential cooled them. So fast a quench leaves more disorder than a real glass has, and the composition may really crystallise or unmix. The DFT code calculated the cells in r²SCAN+rVV10 at Γ, without spin. A cell counts as relaxed if no force is over 0.15 eV/Å. A learned potential proposes how the ions follow a strain or a field, and directions in which it slides are pinned. That can leave one cell's modulus a fifth too high. The moduli are Voigt's averages, an upper bound. Neighbours are counted within 0.4 Å of the sum of their covalent radii but not across four-membered rings, and their means are over the atoms. The mean bond length averages each kind of bond's median. The formation energy is from the elements' crystals, in the same build and at the same cutoff but on their own k-meshes, with no correction. The electrons' responses are plain r²SCAN's. ε∞ and the Born charges are by perturbation theory, on a shifted 2×2×2 mesh. The spectrum is the DFT code's, of independent electrons on a 2×2×2 mesh, with the empty bands raised by HSE06's shift. Tauc's line is fitted where α is 100,000 to 400,000 per cm. The index is at 1550 nm, from that spectrum alone. The index leaves out the defects' absorption, below the Tauc gap or under 0.25 eV in r²SCAN. From that cut up to the foot of the range of Tauc's fit, or to 0.2 eV above the cut if that is higher, ε₂ is capped by a curve of Tauc's form, (1 − cut/E)², which is scaled to meet the spectrum there, so that ε₂ falls to zero with no step. That shape is a choice. The cut, and the share of ε₂ that the cap keeps, are the whole glass's. A nearly gapless cell's index can be a fifth from the others'.", "check_against_measurements": "None of these values has been checked against measurements.", "atoms_in_the_cell": {"Sb": 16, "Se": 88}, "density_g_per_cm3": 4.569, "youngs_modulus_gpa": null, "mean_coordination": 2.192, "mean_bond_length_angstrom": 2.473, "formation_energy_ev_per_atom": -0.015, "static_dielectric_constant": 12.221, "refractive_index": 2.795, "tauc_gap_ev": 1.572, "bulk_modulus_gpa": null, "shear_modulus_gpa": null, "electronic_dielectric_constant": 8.159, "hse06_gap_between_levels_at_gamma_ev": 1.393, "failures": [], "structure_relaxed_by_dft": {"cubic_cell_side_angstrom": 14.788, "positions_angstrom": {"Sb": [[10.863, 12.16, 1.131], [13.214, 12.847, 4.111], [7.466, 12.033, 10.703], [2.15, 2.37, 2.901], [4.001, 9.079, 1.305], [2.549, 14.453, 11.765], [14.692, 6.333, 2.903], [1.049, 7.713, 13.817], [14.29, 11.276, 7.477], [4.381, 7.331, 11.495], [11.549, 2.144, 10.463], [5.915, 2.682, 7.06], [8.572, 2.732, 0.841], [2.321, 8.586, 8.564], [8.572, 6.58, 2.072], [11.828, 8.348, 13.176]], "Se": [[12.247, 7.709, 8.024], [6.9, 6.226, 6.753], [2.725, 9.717, 13.929], [2.611, 12.966, 3.232], [4.283, 1.141, 10.548], [0.508, 1.66, 9.452], [9.718, 6.101, 11.111], [4.353, 4.731, 11.157], [5.269, 5.151, 0.515], [11.409, 8.966, 0.928], [2.912, 5.081, 0.676], [10.521, 10.466, 12.401], [2.906, 8.846, 4.968], [10.853, 0.071, 1.495], [12.717, 2.266, 6.681], [4.478, 12.455, 4.544], [8.607, 5.192, 9.304], [9.89, 10.061, 6.951], [11.624, 4.121, 7.571], [13.454, 8.689, 9.798], [6.881, 1.078, 13.15], [6.135, 1.797, 0.501], [14.376, 0.809, 0.568], [14.145, 9.445, 12.834], [8.314, 5.171, 14.676], [9.273, 8.655, 5.124], [14.697, 10.624, 4.309], [11.137, 6.184, 2.362], [12.419, 4.513, 9.773], [12.879, 10.99, 9.707], [11.988, 4.787, 13.211], [9.134, 14.707, 4.561], [14.203, 4.601, 13.902], [13.64, 7.457, 6.137], [10.093, 14.296, 13.296], [13.88, 1.315, 11.287], [11.288, 0.586, 3.723], [7.164, 11.218, 2.366], [8.317, 14.543, 10.034], [1.857, 7.096, 11.052], [3.762, 0.564, 8.318], [8.577, 3.449, 3.347], [8.491, 2.951, 6.742], [9.113, 6.479, 5.918], [12.922, 9.058, 4.577], [14.564, 8.316, 1.379], [1.643, 0.09, 4.196], [1.762, 10.512, 10.255], [1.397, 3.818, 9.908], [7.78, 8.967, 10.318], [6.409, 3.996, 12.025], [6.578, 11.374, 8.294], [3.035, 10.42, 6.711], [8.403, 11.853, 6.884], [4.839, 8.193, 9.089], [7.621, 3.205, 10.183], [12.594, 13.066, 6.624], [5.824, 10.798, 0.477], [13.445, 11.973, 0.646], [4.273, 13.018, 13.123], [10.99, 11.594, 3.618], [4.7, 2.786, 3.168], [10.335, 13.808, 10.92], [8.031, 7.452, 12.091], [13.791, 13.786, 14.008], [14.178, 4.173, 1.429], [9.03, 8.826, 0.815], [9.148, 0.675, 6.741], [0.474, 5.156, 8.22], [14.194, 3.021, 5.013], [4.951, 11.545, 11.423], [1.645, 2.899, 5.834], [5.579, 6.173, 4.812], [6.029, 0.16, 7.684], [0.837, 13.392, 8.071], [10.052, 9.895, 10.177], [5.182, 8.464, 4.463], [2.763, 1.746, 13.469], [10.885, 3.857, 3.083], [2.105, 5.136, 6.534], [6.297, 13.218, 3.248], [5.274, 1.312, 4.927], [2.517, 5.89, 2.907], [7.868, 13.746, 13.684], [2.727, 12.422, 9.237], [11.055, 2.619, 13.008], [5.823, 7.502, 0.27], [1.989, 0.596, 0.572]]}}, "notes_on_the_results": {"why_null": "Values of youngs_modulus_gpa, bulk_modulus_gpa and shear_modulus_gpa that aren't known to be sound are left out."}, "run_times": ["melt and quench on a learned NEP in LAMMPS, and an anneal on PET-MAD-S 1.6, of which only 4 hot melts are used here, 6 runs (97 to 104 atoms): 945 to 1,738 s each on 4 vCPUs (AMD EPYC, Intel Xeon).", "r²SCAN+rVV10 dynamics in the DFT code, for one of a quench's four stages, 16 runs (97 to 104 atoms): 159 to 269 s each on one H100.", "r²SCAN+rVV10 relaxation, 4 runs (97 to 104 atoms): 264 to 1,378 s each on 8 vCPUs (Intel Xeon).", "r²SCAN optical spectrum and HSE06 levels in the DFT code, 4 runs (97 to 104 atoms): 269 to 630 s each on 16 vCPUs (Intel Xeon).", "r²SCAN+rVV10 elastic constants in the DFT code, with the ions' moves proposed by the learned potential PET-MAD-S 1.6, 4 runs (97 to 104 atoms): 162 to 213 s each on 16 vCPUs (AMD EPYC, Intel Xeon).", "r²SCAN response to a field in the DFT code, 4 runs (97 to 104 atoms): 20 to 25 s each on one H100.", "r²SCAN+rVV10 force constants in the DFT code, along moves proposed by the learned potential PET-MAD-S 1.6, 4 runs (97 to 104 atoms): 125 to 261 s each on 16 vCPUs (AMD EPYC, Intel Xeon)."]}